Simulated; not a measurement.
{"formula": "Cu2HgSnTeS3", "space_group": "Cm", "property": "electronic permittivity and Born charges", "method": {"name": "HSE06 perturbation theory, with the ions held, on the structure from r²SCAN", "program": "dft", "known_error": "In our tests of HSE06 on 19 crystals without moments, the electronic permittivity was typically 2% from the measured one, and at worst 35% too low."}, "notes": ["HSE06, or a U, can also open a gap in a crystal that is really a metal, and an insulator's response then doesn't apply to it.", "The structure's stability wasn't tested in HSE06.", "The remaining notes are on the crystal's structure and ground state.", "The ground state's two gaps alone don't show whether spin–orbit coupling has inverted the bands.", "r²SCAN puts Cu's and Ag's filled d levels too high, so such a compound's gap is typically 0.6 to 1.1 eV too narrow, and can close."], "caution": "Some of these results are doubtful; see the notes after them.", "values": {"electronic_permittivity": null, "refractive_index": null, "principal_refractive_indices": null, "birefringence": null, "reflectance_below_the_gap": null, "electronic_polarisability_Å3_per_formula_unit": null, "electronic_permittivity_tensor": null, "born_charges_e": null}, "structure": {"cell": {"a": 8.133, "b": 8.127, "c": 6.918, "beta": 125.11}, "sites": [["Cu", "4b", 0, 0.2234, 0], ["Hg", "2a", 0.4889, 0, 0.4655], ["Sn", "2a", 0.9668, 0, 0.4674], ["Te", "2a", 0.3774, 0, 0.7744], ["S", "2a", 0.8794, 0, 0.7538], ["S", "4b", 0.3453, 0.2612, 0.1969]], "relaxed_in": "r²SCAN", "starting_structure": "a calculated one from the Open Quantum Materials Database"}, "ground_state": {"method": "r²SCAN", "program": "dft", "energy_above_hull_meV_per_atom": 70, "magnetic_order": "none"}, "notes_on_the_results": {"notes": ["The numbers that follow are only as calculated, and are too unsure to count as results. The response to a field didn't converge with the k-points of our usual mesh, and no finer one was run.", "Electronic permittivity ε∞, with the ions held: 8.51 along b, and from 8.75 to 9.06 in the plane of a and c, with a mean of 8.77. Well below the gap and above the vibrations, the mean gives a refractive index of 2.962, and the birefringence is 0.094.", "Born charges in e, as means over directions: Cu +1.00, Hg +2.83 (principal values +2.47, +2.95 and +3.09), Sn +3.08, Te −1.29 (principal values −1.95, −1.22 and −0.70), S1 −2.14 (principal values −3.10, −2.05 and −1.28), S2 −2.24 (principal values −3.18, −2.02 and −1.52).", "The crystal has no gap in r²SCAN, and a separate run found one of 0.52 eV in HSE06. Band gap in HSE06, with spin–orbit coupling: 0.49 eV, against 0.52 eV without it.", "Where the gap without exact exchange is narrow or closed, as it is here, HSE06's electronic permittivity can be far off."]}, "run_times": {"this_property": ["HSE06 single point (8 atoms, 45 k-points): 21 s on 16 vCPUs (AMD EPYC).", "HSE06 DFPT permittivity and Born charges with their ground state (8 atoms, 45 k-points): 25 min on 16 vCPUs (AMD EPYC).", "Together these used 6.7 vCPU-hours."]}}